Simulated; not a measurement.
{"formula": "KCeVWO6", "space_group": "Cm", "property": "effective masses", "method": {"name": "r²SCAN+U without spin–orbit coupling or phonons, as the bare bands' conductivity masses, averaged over each edge's carriers at 300 K", "program": "The DFT code and BoltzTraP2 26.3.1", "known_error": "We have no test on magnets or on f bands, whose masses depend strongly on the functional and the U."}, "notes": ["A carrier's mass is the harmonic mean over directions.", "The distance to the next band is the least at one k-point, among the states within 0.1 eV of the edge.", "Spin–orbit coupling on its heavy atoms can change the masses markedly.", "The moments are held in their order, which a real crystal may have lost at 300 K. Another order, even of nearly the same energy, can halve or double a heavy mass.", "Values are capped at 50 mₑ. A heavier mass is only rough, and the interpolation's noise can make it far too light.", "These masses can depend strongly on the U, and with the same U two codes differed by a quarter in one of our tests. Real carriers in such a crystal may hop as small polarons, which are left out.", "The remaining notes are on the crystal's structure and ground state.", "In our tests on oxides, the gap in r²SCAN with a U missed measured ones by 0.5 eV on average, and was about as often too wide as too narrow.", "r²SCAN+U can choose the wrong magnetic order, or give one to a crystal that really has none.", "With a U, an order of the d orbitals can distort a crystal far more than it really does."], "caution": "Some of these results are doubtful; see the notes after them.", "values": {"electron_mass_mₑ": 1.6, "electron_masses_by_direction_mₑ": {"along b": 0.96, "along c": 1.3, "normal to the bc plane": "over 50"}, "electron_density_of_states_mass_mₑ": 2.8, "effective_density_of_conduction_states_at_300_K_per_cm3": 1.2e+20, "distance_to_the_next_conduction_band_of_its_spin_eV": 0.19, "hole_mass_mₑ": 2.9, "hole_masses_by_direction_mₑ": {"along b": 1.9, "along c": 2.0, "normal to the bc plane": "over 50"}, "hole_density_of_states_mass_mₑ": 4.6, "effective_density_of_valence_states_at_300_K_per_cm3": 2.4e+20, "distance_to_the_next_valence_band_of_its_spin_eV": 0.18}, "structure": {"cell": {"a": 9.647, "b": 5.606, "c": 5.602, "beta": 125.45}, "sites": [["K", "2a", 0, 0, 0], ["Ce", "2a", 0.4974, 0, 0.4868], ["V", "2a", 0.7511, 0, 0.2509], ["W", "2a", 0.2484, 0, 0.7483], ["O", "2a", 0.0083, 0, 0.5506], ["O", "2a", 0.4913, 0, 0.9143], ["O", "4b", 0.22, 0.252, 0.4897], ["O", "4b", 0.2826, 0.2319, 0.0334]], "relaxed_in": "r²SCAN+U (U = 1 eV on Ce, 1 eV on V and 3 eV on W)", "starting_structure": "a calculated one from the Alexandria database"}, "ground_state": {"method": "r²SCAN+U", "program": "dft", "energy_above_hull_meV_per_atom": 46, "magnetic_order": "antiferromagnetic"}, "notes_on_the_results": {"notes": ["Electrons: 0.96 mₑ along b, 1.27 along c and 140 normal to the bc plane, with a harmonic mean of 1.63. Their density-of-states mass, with all bands and valleys, is 2.81 mₑ. At the edge's own wavevector, the next band of its spin lies 0.37 eV higher. Among the states within 0.1 eV of the edge, that vertical distance falls to about 0.19 eV.", "Holes: 1.86 mₑ along b, 1.99 along c and 510 normal to the bc plane, with a harmonic mean of 2.88. Their density-of-states mass, with all bands and valleys, is 4.57 mₑ. At the edge's own wavevector, the next band of its spin lies 0.69 eV lower. Among the states within 0.1 eV of the edge, that vertical distance falls to about 0.18 eV.", "The gap of these bands, 0.66 eV, is well under HSE06's, 1.17, but HSE06 can overstate the gaps of such compounds, so either may be the nearer.", "The conduction band may be cerium's 4f, which r²SCAN misplaces.", "The magnetic cell is twice as large as the crystal's primitive cell. That folds the bands, so the next band can be the same one, brought from another wavevector.", "The remaining notes are on the crystal's structure and ground state.", "The crystal's relaxation began in space group F-43m with 10 atoms in the primitive cell, and didn't keep that symmetry.", "The lowest calculated mixture of competing phases rests on the fitted energy of W, with which that metal's compounds are usually off by 0.1 eV for each of its atoms, and seldom by over 0.3. Alloys and other metal-rich compounds of W are left out in r²SCAN+U, and one of them might lower the mixture."]}, "run_times": {"this_property": ["r²SCAN+U single point with band energies, 5 runs (20 atoms, 150 k-points, spin-polarised): from 2.3 min (bands at 67 k-points) to 5.4 min (bands at 320 k-points) on 16 vCPUs (Intel Xeon), summing to 21 min.", "BoltzTraP2, band interpolation and Boltzmann transport (20 atoms, 16 bands, 585 irreducible k-points): 14 s on 4 vCPUs (AMD EPYC).", "Together these used 5.7 vCPU-hours."]}}